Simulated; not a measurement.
{"formula": "Cs3Ba2NpO6", "space_group": "C2/m", "property": "band gap", "method": {"name": "HSE06, without phonons or spin–orbit coupling", "program": "dft", "known_error": "We have no test on such magnets, and in our tests on four magnetic dioxides of actinides HSE06 missed the measured gap by 0.3 eV on average."}, "notes": ["The least direct gap is taken within one spin.", "HSE06 with spin–orbit coupling isn't set up here for magnets.", "Spin–orbit coupling, which is left out, splits a partly filled f shell, and may change this gap markedly.", "Coordinates of k are in the reciprocal axes of the conventional cell.", "The remaining notes are on the crystal's structure and ground state.", "A partly filled 5f shell has several states in r²SCAN, and a calculation can end in one that is up to 0.1 eV per atom above the lowest, with another gap and another ranking of the magnetic orders.", "The ground state's moments on neptunium are the spins alone, without the orbital moments that spin–orbit coupling brings. The real moments on neptunium, and their order, may be quite different, or they may vanish.", "r²SCAN puts the filled 5f levels of neptunium too high and the empty ones too low, so the real gap may be much wider than r²SCAN's, as it was by 1.5 to 2 eV in our tests of three dioxides.", "r²SCAN can choose the wrong magnetic order, or give one to a crystal that really has none."], "caution": "The crystal's structure or ground state is in some doubt; see the notes after the results.", "values": {"band_gap_eV": 2.72, "gap_type": "indirect, but nearly direct", "valence_top_at": "zone-boundary point k = (0, 1, 0)", "conduction_bottom_at": "zone-boundary point k = (0.5, 0.5, −0.5)", "least_direct_gap_eV": 2.73, "least_direct_gap_at": "zone-boundary point k = (0, 1, 0)", "band_gap_with_spin_orbit_eV": null}, "structure": {"cell": {"a": 6.684, "b": 11.501, "c": 7.139, "beta": 107.63}, "sites": [["Cs", "2a", 0, 0, 0], ["Cs", "4g", 0, 0.3344, 0], ["Ba", "4h", 0, 0.165, 0.5], ["Np", "2d", 0, 0.5, 0.5], ["O", "4i", 0.2793, 0, 0.6816], ["O", "8j", 0.1946, 0.3654, 0.6727]], "relaxed_in": "r²SCAN", "starting_structure": "a calculated one from the Alexandria database"}, "ground_state": {"method": "r²SCAN", "program": "dft", "energy_above_hull_meV_per_atom": 0, "band_gap_eV": 1.06, "magnetic_order": "ferromagnetic", "kind_of_order_is_decided_in_this_method": false}, "notes_on_the_results": {"notes": ["Both edges belong to the majority spin.", "The remaining notes are on the crystal's structure and ground state.", "The magnetic order is undecided, since the states that were compared may fill their orbitals differently."]}, "run_times": {"this_property": ["HSE06 single point with band energies (12 atoms, 30 k-points, bands at 7 k-points, spin-polarised): 5.3 min on 16 vCPUs (Intel Xeon).", "PBEsol+U single point, 2 runs (12 atoms, 12 k-points, spin-polarised): 16 s each on 4 vCPUs (Intel Xeon).", "PBEsol+U search for the lowest filling of the orbitals (12 atoms, 12 k-points, spin-polarised, light settings): 98 s on 4 vCPUs (Intel Xeon).", "HSE06 single point with band energies, with its SCF unconverged, 2 runs (12 atoms, 30 k-points, bands at 7 k-points, spin-polarised): 2.0 to 4.1 min each on 16 vCPUs (Intel Xeon).", "Together these used 3.2 vCPU-hours."]}}